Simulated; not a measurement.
{"material": "amorphous Al₀.₅Ti₀.₅O₁.₅N₀.₁₇ on 4H-SiC", "family": "amorphous insulators on GaN and silicon carbide", "design": {"channel": "4H-SiC", "host": "Ti", "guest": "Al", "share": 0.5, "nitrogen": 0.1}, "what": "one periodic stack of amorphous Al₀.₅Ti₀.₅O₁.₅N₀.₁₇ and 4H-SiC(0001), with two interfaces", "formula": "Al20Ti20C120H24N8O70Si120", "method": "Quenched from the melt with the learned potential PET-MAD, and partly relaxed in r²SCAN with the channel's inner planes held. The barriers use this stack's line-up, HSE06 edges for the channel, and dielectric-dependent PBE0 edges for the vibrating glass. The channel is two mirrored halves, whose backs are capped with hydrogen and face each other across a gap.", "check_against_measurements": {"summary": "Barriers for holes were compared with 18 photoemission values from three groups, mostly of simple oxides on GaN. A change of insulator within one group's values was 0.63 eV off, against 1.03 eV for predicting no change, but among the metal oxides alone it was hardly better than predicting no change. Barriers for electrons failed the same check (1.6 eV off, no better than no change), and oxynitrides, the interface's own dipole and the other properties are unchecked.", "properties": {"barrier for holes": {"bar": "missed, with an error in a change of 0.63 eV, where 0.5 was allowed and predicting no change gives 1.03", "least_change_taken_as_resolved": "0.65 eV"}}, "failed": {"barrier for electrons": "an error in a change of 1.63 eV, against a bar of 0.50 and 1.60 for predicting no change"}}, "known_limit": "Against 12 measured cases on GaN and SiC, ten of this method's conduction edges were within about 0.8 eV, as often high as low. MgO's was about 3 eV too low, and that of an oxide of Al and Ti 1.5 eV too high. So a change in the barrier for electrons between insulators was no better than predicting none.", "caveats": ["By our own rule, a cell is partly crystallised if its cations' strongest Bragg peak is over half a perfect crystal's. Glassy ones have 0.15 to 0.4 of it, and some lie between.", "The hybrid's gaps of these glasses can miss those of real films by about 2 eV either way. Silica's is 9.9 eV against a measured 8.9 (Afanas'ev and Stesmans, 2000), and MgO's barriers on GaN are 2.3 eV for holes and 0.1 for electrons, against a measured 1.2 and 2.8 (Supardan and colleagues, 2019)."], "why_null": "On GaN, this method put the conduction edge about 3 eV too low for MgO, and 1.5 eV too high for an oxide of Al and Ti, so it gives no barrier for electrons for insulators like those.", "against_photoemission": "This very pair wasn't compared. In the check's Al₂O₃ on 4H-SiC, the insulator's conduction edge over the channel's valence edge is 0.82 eV below one group's measured value, and the barrier for holes is 0.71 eV above one group's measured value. In the check's Al₂Hf₂O₇ on 4H-SiC, the insulator's conduction edge over the channel's valence edge is 0.24 eV below one group's measured value, and the barrier for holes is 1.01 eV above one group's measured value. Nitrogen moves the valence edge, and this design may miss by another amount.", "quench_ps": 13.8, "partly_crystallised": false, "strongest_bragg_peak_of_the_cations": 0.367, "barriers_ev": {"electrons": null, "holes": 1.838}, "r2scan_gap_at_one_k_point_ev": 1.873, "largest_force_left_ev_angstrom": 0.093, "structure_from_learned_potential": {"lattice_angstrom": [[9.228, 5.328, 0.0], [-9.228, 5.328, 0.0], [0.0, 0.0, 44.981]], "sites_fractional": [["Si", 0.0014, 0.5087, 0.6107], ["Si", 0.1682, 0.8376, 0.6087], ["Si", 0.0039, 0.0095, 0.6113], ["Si", 0.1717, 0.3362, 0.6091], ["Si", 0.3292, 0.6654, 0.61], ["Si", 0.3374, 0.1682, 0.606], ["Si", 0.4996, 0.5037, 0.6088], ["Si", 0.6633, 0.8333, 0.6102], ["Si", 0.5008, 0.0025, 0.6079], ["Si", 0.6676, 0.3376, 0.6091], ["Si", 0.8381, 0.6731, 0.6106], ["Si", 0.8319, 0.1663, 0.6099], ["C", 0.1674, 0.6703, 0.5951], ["C", 0.3349, 0.0003, 0.5941], ["C", 0.1696, 0.17, 0.5946], ["C", 0.3335, 0.5028, 0.5947], ["C", 0.4978, 0.8333, 0.5957], ["C", 0.5024, 0.3381, 0.5946], ["C", 0.6693, 0.67, 0.5963], ["C", 0.8326, 0.0001, 0.5963], ["C", 0.6683, 0.17, 0.5951], ["C", 0.8341, 0.5042, 0.5961], ["C", 0.002, 0.8403, 0.5961], ["C", 0.001, 0.3367, 0.5975], ["Si", 0.1667, 0.6671, 0.5534], ["Si", 0.3333, 0.9993, 0.5526], ["Si", 0.1666, 0.167, 0.553], ["Si", 0.3331, 0.5003, 0.5531], ["Si", 0.4994, 0.833, 0.5535], ["Si", 0.5006, 0.3347, 0.5529], ["Si", 0.6676, 0.6676, 0.5538], ["Si", 0.8332, 0.9995, 0.5539], ["Si", 0.6673, 0.1673, 0.5532], ["Si", 0.8336, 0.5009, 0.5537], ["Si", 1.0, 0.8347, 0.5538], ["Si", 0.0001, 0.3341, 0.5542], ["C", 0.1667, 0.5, 0.5394], ["C", 0.3333, 0.8333, 0.5394], ["C", 0.1667, 1.0, 0.5394], ["C", 0.3333, 0.3333, 0.5394], ["C", 0.5, 0.6667, 0.5394], ["C", 0.5, 0.1667, 0.5394], ["C", 0.6667, 0.5, 0.5394], ["C", 0.8333, 0.8333, 0.5394], ["C", 0.6667, 1.0, 0.5394], ["C", 0.8333, 0.3333, 0.5394], ["C", 0.0, 0.6667, 0.5394], ["C", 0.0, 0.1667, 0.5394], ["Si", 0.1667, 0.5, 0.4973], ["Si", 0.3333, 0.8333, 0.4973], ["Si", 0.1667, 1.0, 0.4973], ["Si", 0.3333, 0.3333, 0.4973], ["Si", 0.5, 0.6667, 0.4973], ["Si", 0.5, 0.1667, 0.4973], ["Si", 0.6667, 0.5, 0.4973], ["Si", 0.8333, 0.8333, 0.4973], ["Si", 0.6667, 1.0, 0.4973], ["Si", 0.8333, 0.3333, 0.4973], ["Si", 0.0, 0.6667, 0.4973], ["Si", 0.0, 0.1667, 0.4973], ["C", 0.1667, 0.6667, 0.4833], ["C", 0.3333, 0.0, 0.4833], ["C", 0.1667, 0.1667, 0.4833], ["C", 0.3333, 0.5, 0.4833], ["C", 0.5, 0.8333, 0.4833], ["C", 0.5, 0.3333, 0.4833], ["C", 0.6667, 0.6667, 0.4833], ["C", 0.8333, 0.0, 0.4833], ["C", 0.6667, 0.1667, 0.4833], ["C", 0.8333, 0.5, 0.4833], ["C", 0.0, 0.8333, 0.4833], ["C", 0.0, 0.3333, 0.4833], ["Si", 0.1667, 0.6667, 0.4413], ["Si", 0.3333, 0.0, 0.4413], ["Si", 0.1667, 0.1667, 0.4413], ["Si", 0.3333, 0.5, 0.4413], ["Si", 0.5, 0.8333, 0.4413], ["Si", 0.5, 0.3333, 0.4413], ["Si", 0.6667, 0.6667, 0.4413], ["Si", 0.8333, 0.0, 0.4413], ["Si", 0.6667, 0.1667, 0.4413], ["Si", 0.8333, 0.5, 0.4413], ["Si", 0.0, 0.8333, 0.4413], ["Si", 0.0, 0.3333, 0.4413], ["C", 1.0, 0.5, 0.4274], ["C", 0.1667, 0.8333, 0.4274], ["C", 0.0, 0.0, 0.4274], ["C", 0.1667, 0.3333, 0.4274], ["C", 0.3333, 0.6667, 0.4274], ["C", 0.3333, 0.1667, 0.4274], ["C", 0.5, 0.5, 0.4274], ["C", 0.6667, 0.8333, 0.4274], ["C", 0.5, 1.0, 0.4274], ["C", 0.6667, 0.3333, 0.4274], ["C", 0.8333, 0.6667, 0.4274], ["C", 0.8333, 0.1667, 0.4274], ["Si", 1.0, 0.5, 0.3853], ["Si", 0.1667, 0.8333, 0.3853], ["Si", 0.0, 0.0, 0.3853], ["Si", 0.1667, 0.3333, 0.3853], ["Si", 0.3333, 0.6667, 0.3853], ["Si", 0.3333, 0.1667, 0.3853], ["Si", 0.5, 0.5, 0.3853], ["Si", 0.6667, 0.8333, 0.3853], ["Si", 0.5, 1.0, 0.3853], ["Si", 0.6667, 0.3333, 0.3853], ["Si", 0.8333, 0.6667, 0.3853], ["Si", 0.8333, 0.1667, 0.3853], ["C", 0.1667, 0.6667, 0.3713], ["C", 0.3333, 0.0, 0.3713], ["C", 0.1667, 0.1667, 0.3713], ["C", 0.3333, 0.5, 0.3713], ["C", 0.5, 0.8333, 0.3713], ["C", 0.5, 0.3333, 0.3713], ["C", 0.6667, 0.6667, 0.3713], ["C", 0.8333, 0.0, 0.3713], ["C", 0.6667, 0.1667, 0.3713], ["C", 0.8333, 0.5, 0.3713], ["C", 0.0, 0.8333, 0.3713], ["C", 0.0, 0.3333, 0.3713], ["H", 0.1667, 0.6667, 0.3475], ["H", 0.3333, 0.0, 0.3475], ["H", 0.1667, 0.1667, 0.3475], ["H", 0.3333, 0.5, 0.3475], ["H", 0.5, 0.8333, 0.3475], ["H", 0.5, 0.3333, 0.3475], ["H", 0.6667, 0.6667, 0.3475], ["H", 0.8333, 0.0, 0.3475], ["H", 0.6667, 0.1667, 0.3475], ["H", 0.8333, 0.5, 0.3475], ["H", 0.0, 0.8333, 0.3475], ["H", 0.0, 0.3333, 0.3475], ["Si", 0.0026, 0.5005, 0.999], ["Si", 0.1682, 0.8357, 0.0003], ["Si", 0.0027, 0.0012, 0.999], ["Si", 0.1666, 0.3368, 0.0001], ["Si", 0.3355, 0.6697, 0.0012], ["Si", 0.3349, 0.168, 0.0006], ["Si", 0.4975, 0.4975, 0.0003], ["Si", 0.6735, 0.8345, 0.9997], ["Si", 0.5003, 0.0033, 0.0015], ["Si", 0.6636, 0.3309, 0.9993], ["Si", 0.8384, 0.6685, 0.9992], ["Si", 0.8266, 0.1601, 0.9976], ["C", 0.167, 0.6682, 0.0143], ["C", 0.3325, 0.0009, 0.0148], ["C", 0.1679, 0.1692, 0.0131], ["C", 0.3333, 0.502, 0.0147], ["C", 0.5047, 0.8358, 0.0133], ["C", 0.4994, 0.3332, 0.0147], ["C", 0.6682, 0.6651, 0.0129], ["C", 0.8364, 0.0009, 0.0137], ["C", 0.6673, 0.1672, 0.0144], ["C", 0.8346, 0.4997, 0.0124], ["C", 0.002, 0.835, 0.0141], ["C", 0.9963, 0.3307, 0.0124], ["Si", 0.1663, 0.6668, 0.056], ["Si", 0.333, 0.0003, 0.0564], ["Si", 0.1667, 0.1671, 0.0556], ["Si", 0.3332, 0.5002, 0.0562], ["Si", 0.5013, 0.8339, 0.0558], ["Si", 0.4998, 0.3331, 0.0561], ["Si", 0.6672, 0.6664, 0.0555], ["Si", 0.834, 0.0004, 0.0556], ["Si", 0.6672, 0.167, 0.0559], ["Si", 0.8337, 0.5, 0.0553], ["Si", 0.0002, 0.8337, 0.0559], ["Si", 0.9987, 0.3325, 0.0552], ["C", 0.1667, 0.5, 0.0698], ["C", 0.3333, 0.8333, 0.0698], ["C", 0.1667, 1.0, 0.0698], ["C", 0.3333, 0.3333, 0.0698], ["C", 0.5, 0.6667, 0.0698], ["C", 0.5, 0.1667, 0.0698], ["C", 0.6667, 0.5, 0.0698], ["C", 0.8333, 0.8333, 0.0698], ["C", 0.6667, 1.0, 0.0698], ["C", 0.8333, 0.3333, 0.0698], ["C", 0.0, 0.6667, 0.0698], ["C", 0.0, 0.1667, 0.0698], ["Si", 0.1667, 0.5, 0.112], ["Si", 0.3333, 0.8333, 0.112], ["Si", 0.1667, 1.0, 0.112], ["Si", 0.3333, 0.3333, 0.112], ["Si", 0.5, 0.6667, 0.112], ["Si", 0.5, 0.1667, 0.112], ["Si", 0.6667, 0.5, 0.112], ["Si", 0.8333, 0.8333, 0.112], ["Si", 0.6667, 1.0, 0.112], ["Si", 0.8333, 0.3333, 0.112], ["Si", 0.0, 0.6667, 0.112], ["Si", 0.0, 0.1667, 0.112], ["C", 0.1667, 0.6667, 0.126], ["C", 0.3333, 0.0, 0.126], ["C", 0.1667, 0.1667, 0.126], ["C", 0.3333, 0.5, 0.126], ["C", 0.5, 0.8333, 0.126], ["C", 0.5, 0.3333, 0.126], ["C", 0.6667, 0.6667, 0.126], ["C", 0.8333, 0.0, 0.126], ["C", 0.6667, 0.1667, 0.126], ["C", 0.8333, 0.5, 0.126], ["C", 0.0, 0.8333, 0.126], ["C", 0.0, 0.3333, 0.126], ["Si", 0.1667, 0.6667, 0.1679], ["Si", 0.3333, 0.0, 0.1679], ["Si", 0.1667, 0.1667, 0.1679], ["Si", 0.3333, 0.5, 0.1679], ["Si", 0.5, 0.8333, 0.1679], ["Si", 0.5, 0.3333, 0.1679], ["Si", 0.6667, 0.6667, 0.1679], ["Si", 0.8333, 0.0, 0.1679], ["Si", 0.6667, 0.1667, 0.1679], ["Si", 0.8333, 0.5, 0.1679], ["Si", 0.0, 0.8333, 0.1679], ["Si", 0.0, 0.3333, 0.1679], ["C", 1.0, 0.5, 0.1818], ["C", 0.1667, 0.8333, 0.1818], ["C", 0.0, 0.0, 0.1818], ["C", 0.1667, 0.3333, 0.1818], ["C", 0.3333, 0.6667, 0.1818], ["C", 0.3333, 0.1667, 0.1818], ["C", 0.5, 0.5, 0.1818], ["C", 0.6667, 0.8333, 0.1818], ["C", 0.5, 1.0, 0.1818], ["C", 0.6667, 0.3333, 0.1818], ["C", 0.8333, 0.6667, 0.1818], ["C", 0.8333, 0.1667, 0.1818], ["Si", 1.0, 0.5, 0.2239], ["Si", 0.1667, 0.8333, 0.2239], ["Si", 0.0, 0.0, 0.2239], ["Si", 0.1667, 0.3333, 0.2239], ["Si", 0.3333, 0.6667, 0.2239], ["Si", 0.3333, 0.1667, 0.2239], ["Si", 0.5, 0.5, 0.2239], ["Si", 0.6667, 0.8333, 0.2239], ["Si", 0.5, 1.0, 0.2239], ["Si", 0.6667, 0.3333, 0.2239], ["Si", 0.8333, 0.6667, 0.2239], ["Si", 0.8333, 0.1667, 0.2239], ["C", 0.1667, 0.6667, 0.2379], ["C", 0.3333, 0.0, 0.2379], ["C", 0.1667, 0.1667, 0.2379], ["C", 0.3333, 0.5, 0.2379], ["C", 0.5, 0.8333, 0.2379], ["C", 0.5, 0.3333, 0.2379], ["C", 0.6667, 0.6667, 0.2379], ["C", 0.8333, 0.0, 0.2379], ["C", 0.6667, 0.1667, 0.2379], ["C", 0.8333, 0.5, 0.2379], ["C", 0.0, 0.8333, 0.2379], ["C", 0.0, 0.3333, 0.2379], ["H", 0.1667, 0.6667, 0.2617], ["H", 0.3333, 0.0, 0.2617], ["H", 0.1667, 0.1667, 0.2617], ["H", 0.3333, 0.5, 0.2617], ["H", 0.5, 0.8333, 0.2617], ["H", 0.5, 0.3333, 0.2617], ["H", 0.6667, 0.6667, 0.2617], ["H", 0.8333, 0.0, 0.2617], ["H", 0.6667, 0.1667, 0.2617], ["H", 0.8333, 0.5, 0.2617], ["H", 0.0, 0.8333, 0.2617], ["H", 0.0, 0.3333, 0.2617], ["O", 0.8203, 0.9819, 0.9107], ["Al", 0.8558, 0.9883, 0.8716], ["Ti", 0.159, 0.9308, 0.8444], ["Al", 0.8674, 0.2596, 0.8279], ["N", 0.1215, 0.1779, 0.703], ["O", 0.2154, 0.0668, 0.7453], ["O", 0.9755, 0.9218, 0.8552], ["O", 0.6764, 0.5514, 0.7578], ["O", 0.8047, 0.0362, 0.6974], ["O", 0.8476, 0.5258, 0.9142], ["Ti", 0.02, 0.7129, 0.6692], ["Ti", 0.3555, 0.8432, 0.9361], ["Ti", 0.2048, 0.1787, 0.6647], ["O", 0.5424, 0.417, 0.8633], ["O", 0.4658, 0.1913, 0.765], ["O", 0.6204, 0.981, 0.7475], ["O", 0.8437, 0.1218, 0.852], ["O", 0.0149, 0.3366, 0.6896], ["O", 0.4952, 0.5161, 0.6449], ["Al", 0.5488, 0.566, 0.7351], ["O", 0.7008, 0.8394, 0.9632], ["O", 0.5185, 0.8711, 0.9222], ["O", 0.1046, 0.7448, 0.8395], ["O", 0.2006, 0.9751, 0.8065], ["O", 0.0258, 0.5141, 0.9622], ["Al", 0.8099, 0.758, 0.8426], ["O", 0.4032, 0.2076, 0.6949], ["O", 0.8914, 0.8515, 0.7532], ["O", 0.904, 0.4461, 0.83], ["O", 0.3299, 0.6745, 0.9647], ["O", 0.6359, 0.8251, 0.6468], ["Al", 0.2818, 0.1147, 0.7826], ["O", 0.5083, 0.0162, 0.6449], ["O", 0.4751, 0.4812, 0.9645], ["O", 0.545, 0.9768, 0.8597], ["Ti", 0.3373, 0.36, 0.9372], ["O", 0.3544, 0.0085, 0.9192], ["N", 0.434, 0.528, 0.8015], ["Al", 0.8668, 0.6822, 0.7702], ["O", 0.1649, 0.8401, 0.6455], ["O", 0.491, 0.3341, 0.9155], ["O", 0.5002, 0.8223, 0.6947], ["O", 0.3134, 0.7235, 0.7521], ["O", 0.6991, 0.6743, 0.9141], ["O", 0.8015, 0.1343, 0.9621], ["Ti", 0.6378, 0.9874, 0.6733], ["Al", 0.6432, 0.2409, 0.7816], ["Al", 0.2064, 0.3701, 0.7194], ["O", 0.5007, 0.839, 0.8085], ["O", 0.112, 0.4266, 0.7458], ["Al", 0.7483, 0.1328, 0.7261], ["O", 0.7077, 0.8401, 0.8525], ["O", 0.596, 0.6226, 0.699], ["O", 0.0373, 0.8623, 0.6999], ["O", 0.0119, 0.2977, 0.8028], ["O", 0.7868, 0.2773, 0.7543], ["O", 0.9001, 0.1167, 0.7488], ["Al", 0.6559, 0.9629, 0.8302], ["O", 0.3815, 0.391, 0.7356], ["Ti", 0.7189, 0.4248, 0.8432], ["N", 0.0166, 0.5447, 0.6482], ["Ti", 0.5177, 0.0952, 0.88], ["Ti", 0.7605, 0.925, 0.7638], ["O", 0.1866, 0.3338, 0.6459], ["Ti", 0.8386, 0.8433, 0.9376], ["O", 0.306, 0.5239, 0.6958], ["N", 0.0119, 0.9919, 0.9607], ["O", 0.2934, 0.4742, 0.9173], ["O", 0.2098, 0.5714, 0.8087], ["O", 0.1766, 0.3593, 0.9637], ["O", 0.2161, 0.1774, 0.9123], ["Ti", 0.2363, 0.3809, 0.8137], ["Al", 0.6002, 0.5244, 0.7952], ["O", 0.6422, 0.315, 0.9641], ["Ti", 0.9996, 0.6592, 0.9339], ["Al", 0.9598, 0.2895, 0.7658], ["Ti", 0.0406, 0.99, 0.7243], ["O", 0.778, 0.9541, 0.8004], ["O", 0.4878, 0.0089, 0.9653], ["Al", 0.9537, 0.1575, 0.6739], ["O", 0.5594, 0.7237, 0.753], ["N", 0.3387, 0.0944, 0.8629], ["Al", 0.0592, 0.6057, 0.8121], ["O", 0.6964, 0.1563, 0.8089], ["O", 0.632, 0.3786, 0.8048], ["Ti", 0.3932, 0.6768, 0.791], ["N", 0.006, 0.6294, 0.7728], ["O", 0.3187, 0.6466, 0.6464], ["N", 0.6286, 0.1364, 0.6956], ["O", 0.0187, 0.8366, 0.9169], ["Ti", 0.4845, 0.6402, 0.672], ["O", 0.7925, 0.6057, 0.8629], ["O", 0.3478, 0.1601, 0.6423], ["Ti", 0.3537, 0.2658, 0.8754], ["Al", 0.3821, 0.2237, 0.7322], ["Ti", 0.525, 0.1813, 0.6692], ["Al", 0.5092, 0.175, 0.9417], ["Ti", 0.1639, 0.01, 0.9356], ["O", 0.2476, 0.3172, 0.8504], ["Al", 0.6942, 0.0309, 0.9314], ["O", 0.8623, 0.6853, 0.6472], ["O", 0.654, 0.3288, 0.6455], ["O", 0.778, 0.676, 0.8066], ["Ti", 0.1348, 0.518, 0.6753], ["O", 0.2382, 0.2458, 0.7908], ["O", 0.1013, 0.6314, 0.7037], ["Al", 0.1922, 0.5254, 0.9427], ["O", 0.1756, 0.8419, 0.9633], ["O", 0.6751, 0.2705, 0.8639], ["N", 0.0256, 0.0493, 0.6491], ["O", 0.861, 0.684, 0.9627], ["Al", 0.4795, 0.8154, 0.7334], ["O", 0.3369, 0.1656, 0.9633], ["O", 0.1779, 0.6691, 0.9206], ["Al", 0.1227, 0.6119, 0.7441], ["O", 0.8198, 0.1461, 0.6464], ["O", 0.6307, 0.1477, 0.9161], ["Ti", 0.6749, 0.5131, 0.9001]]}, "structure_after_r2scan": {"lattice_angstrom": [[9.228, 5.328, 0.0], [-9.228, 5.328, 0.0], [0.0, 0.0, 44.981]], "sites_fractional": [["Si", 0.9999, 0.5055, 0.6106], ["Si", 0.1661, 0.8347, 0.6086], ["Si", 0.0013, 0.0054, 0.6109], ["Si", 0.1711, 0.3334, 0.6092], ["Si", 0.3278, 0.6625, 0.6099], ["Si", 0.3358, 0.1661, 0.606], ["Si", 0.4984, 0.5013, 0.6087], ["Si", 0.6616, 0.8305, 0.6101], ["Si", 0.4991, 0.0001, 0.6078], ["Si", 0.6653, 0.3341, 0.6094], ["Si", 0.8359, 0.6697, 0.6101], ["Si", 0.8303, 0.1634, 0.6101], ["C", 0.1661, 0.6681, 0.5952], ["C", 0.3333, 0.9982, 0.5942], ["C", 0.1678, 0.1671, 0.5944], ["C", 0.3325, 0.5005, 0.5947], ["C", 0.4963, 0.8312, 0.5958], ["C", 0.501, 0.3359, 0.5947], ["C", 0.668, 0.6678, 0.5962], ["C", 0.8307, 0.9977, 0.5962], ["C", 0.667, 0.1676, 0.5954], ["C", 0.8321, 0.5009, 0.5961], ["C", 0.0002, 0.8371, 0.5959], ["C", 0.9999, 0.3339, 0.5977], ["Si", 0.1666, 0.6667, 0.5534], ["Si", 0.333, 0.9988, 0.5526], ["Si", 0.1665, 0.1666, 0.553], ["Si", 0.3328, 0.4999, 0.5532], ["Si", 0.499, 0.8326, 0.5535], ["Si", 0.5004, 0.3343, 0.553], ["Si", 0.6674, 0.6672, 0.5537], ["Si", 0.8328, 0.999, 0.5539], ["Si", 0.6671, 0.1669, 0.5533], ["Si", 0.8331, 0.5001, 0.5537], ["Si", 0.9997, 0.8343, 0.5537], ["Si", 1.0, 0.3336, 0.5542], ["C", 0.1667, 0.5, 0.5394], ["C", 0.3333, 0.8333, 0.5394], ["C", 0.1667, 1.0, 0.5394], ["C", 0.3333, 0.3333, 0.5394], ["C", 0.5, 0.6667, 0.5394], ["C", 0.5, 0.1667, 0.5394], ["C", 0.6667, 0.5, 0.5394], ["C", 0.8333, 0.8333, 0.5394], ["C", 0.6667, 1.0, 0.5394], ["C", 0.8333, 0.3333, 0.5394], ["C", 0.0, 0.6667, 0.5394], ["C", 0.0, 0.1667, 0.5394], ["Si", 0.1667, 0.5, 0.4973], ["Si", 0.3333, 0.8333, 0.4973], ["Si", 0.1667, 1.0, 0.4973], ["Si", 0.3333, 0.3333, 0.4973], ["Si", 0.5, 0.6667, 0.4973], ["Si", 0.5, 0.1667, 0.4973], ["Si", 0.6667, 0.5, 0.4973], ["Si", 0.8333, 0.8333, 0.4973], ["Si", 0.6667, 1.0, 0.4973], ["Si", 0.8333, 0.3333, 0.4973], ["Si", 0.0, 0.6667, 0.4973], ["Si", 0.0, 0.1667, 0.4973], ["C", 0.1667, 0.6667, 0.4833], ["C", 0.3333, 0.0, 0.4833], ["C", 0.1667, 0.1667, 0.4833], ["C", 0.3333, 0.5, 0.4833], ["C", 0.5, 0.8333, 0.4833], ["C", 0.5, 0.3333, 0.4833], ["C", 0.6667, 0.6667, 0.4833], ["C", 0.8333, 0.0, 0.4833], ["C", 0.6667, 0.1667, 0.4833], ["C", 0.8333, 0.5, 0.4833], ["C", 0.0, 0.8333, 0.4833], ["C", 0.0, 0.3333, 0.4833], ["Si", 0.1667, 0.6667, 0.4413], ["Si", 0.3333, 0.0, 0.4413], ["Si", 0.1667, 0.1667, 0.4413], ["Si", 0.3333, 0.5, 0.4413], ["Si", 0.5, 0.8333, 0.4413], ["Si", 0.5, 0.3333, 0.4413], ["Si", 0.6667, 0.6667, 0.4413], ["Si", 0.8333, 0.0, 0.4413], ["Si", 0.6667, 0.1667, 0.4413], ["Si", 0.8333, 0.5, 0.4413], ["Si", 0.0, 0.8333, 0.4413], ["Si", 0.0, 0.3333, 0.4413], ["C", 1.0, 0.5, 0.4274], ["C", 0.1667, 0.8333, 0.4274], ["C", 0.0, 0.0, 0.4274], ["C", 0.1667, 0.3333, 0.4274], ["C", 0.3333, 0.6667, 0.4274], ["C", 0.3333, 0.1667, 0.4274], ["C", 0.5, 0.5, 0.4274], ["C", 0.6667, 0.8333, 0.4274], ["C", 0.5, 1.0, 0.4274], ["C", 0.6667, 0.3333, 0.4274], ["C", 0.8333, 0.6667, 0.4274], ["C", 0.8333, 0.1667, 0.4274], ["Si", 1.0, 0.5, 0.3853], ["Si", 0.1667, 0.8333, 0.3853], ["Si", 0.0, 0.0, 0.3853], ["Si", 0.1667, 0.3333, 0.3853], ["Si", 0.3333, 0.6667, 0.3853], ["Si", 0.3333, 0.1667, 0.3853], ["Si", 0.5, 0.5, 0.3853], ["Si", 0.6667, 0.8333, 0.3853], ["Si", 0.5, 1.0, 0.3853], ["Si", 0.6667, 0.3333, 0.3853], ["Si", 0.8333, 0.6667, 0.3853], ["Si", 0.8333, 0.1667, 0.3853], ["C", 0.1667, 0.6667, 0.3713], ["C", 0.3333, 0.0, 0.3713], ["C", 0.1667, 0.1667, 0.3713], ["C", 0.3333, 0.5, 0.3713], ["C", 0.5, 0.8333, 0.3713], ["C", 0.5, 0.3333, 0.3713], ["C", 0.6667, 0.6667, 0.3713], ["C", 0.8333, 0.0, 0.3713], ["C", 0.6667, 0.1667, 0.3713], ["C", 0.8333, 0.5, 0.3713], ["C", 0.0, 0.8333, 0.3713], ["C", 0.0, 0.3333, 0.3713], ["H", 0.1667, 0.6667, 0.3475], ["H", 0.3333, 0.0, 0.3475], ["H", 0.1667, 0.1667, 0.3475], ["H", 0.3333, 0.5, 0.3475], ["H", 0.5, 0.8333, 0.3475], ["H", 0.5, 0.3333, 0.3475], ["H", 0.6667, 0.6667, 0.3475], ["H", 0.8333, 0.0, 0.3475], ["H", 0.6667, 0.1667, 0.3475], ["H", 0.8333, 0.5, 0.3475], ["H", 0.0, 0.8333, 0.3475], ["H", 0.0, 0.3333, 0.3475], ["Si", 0.0017, 0.4989, 0.9993], ["Si", 0.1673, 0.8339, 0.0005], ["Si", 0.0013, 0.9993, 0.9992], ["Si", 0.1659, 0.3352, 0.0003], ["Si", 0.3345, 0.6678, 0.0014], ["Si", 0.334, 0.1662, 0.0007], ["Si", 0.4967, 0.4958, 0.0003], ["Si", 0.6722, 0.8327, 0.9999], ["Si", 0.4994, 0.0017, 0.0014], ["Si", 0.6626, 0.329, 0.9993], ["Si", 0.8373, 0.6666, 0.9996], ["Si", 0.8255, 0.1583, 0.9976], ["C", 0.1665, 0.6666, 0.0143], ["C", 0.332, 0.9995, 0.0148], ["C", 0.1672, 0.1679, 0.0131], ["C", 0.3329, 0.5006, 0.0146], ["C", 0.5037, 0.8343, 0.0132], ["C", 0.4991, 0.332, 0.0146], ["C", 0.6672, 0.6634, 0.0129], ["C", 0.8353, 0.9995, 0.0137], ["C", 0.6666, 0.1658, 0.0143], ["C", 0.8335, 0.4978, 0.0124], ["C", 0.001, 0.8332, 0.0142], ["C", 0.9956, 0.3291, 0.0123], ["Si", 0.1661, 0.6666, 0.0561], ["Si", 0.3329, 0.0001, 0.0563], ["Si", 0.1665, 0.1668, 0.0557], ["Si", 0.3331, 0.4999, 0.0562], ["Si", 0.5012, 0.8337, 0.0558], ["Si", 0.4997, 0.3328, 0.0561], ["Si", 0.6669, 0.6659, 0.0556], ["Si", 0.8339, 0.0002, 0.0556], ["Si", 0.667, 0.1666, 0.0558], ["Si", 0.8334, 0.4994, 0.0553], ["Si", 0.0001, 0.8334, 0.0559], ["Si", 0.9984, 0.3321, 0.0552], ["C", 0.1667, 0.5, 0.0698], ["C", 0.3333, 0.8333, 0.0698], ["C", 0.1667, 1.0, 0.0698], ["C", 0.3333, 0.3333, 0.0698], ["C", 0.5, 0.6667, 0.0698], ["C", 0.5, 0.1667, 0.0698], ["C", 0.6667, 0.5, 0.0698], ["C", 0.8333, 0.8333, 0.0698], ["C", 0.6667, 1.0, 0.0698], ["C", 0.8333, 0.3333, 0.0698], ["C", 0.0, 0.6667, 0.0698], ["C", 0.0, 0.1667, 0.0698], ["Si", 0.1667, 0.5, 0.112], ["Si", 0.3333, 0.8333, 0.112], ["Si", 0.1667, 1.0, 0.112], ["Si", 0.3333, 0.3333, 0.112], ["Si", 0.5, 0.6667, 0.112], ["Si", 0.5, 0.1667, 0.112], ["Si", 0.6667, 0.5, 0.112], ["Si", 0.8333, 0.8333, 0.112], ["Si", 0.6667, 1.0, 0.112], ["Si", 0.8333, 0.3333, 0.112], ["Si", 0.0, 0.6667, 0.112], ["Si", 0.0, 0.1667, 0.112], ["C", 0.1667, 0.6667, 0.126], ["C", 0.3333, 0.0, 0.126], ["C", 0.1667, 0.1667, 0.126], ["C", 0.3333, 0.5, 0.126], ["C", 0.5, 0.8333, 0.126], ["C", 0.5, 0.3333, 0.126], ["C", 0.6667, 0.6667, 0.126], ["C", 0.8333, 0.0, 0.126], ["C", 0.6667, 0.1667, 0.126], ["C", 0.8333, 0.5, 0.126], ["C", 0.0, 0.8333, 0.126], ["C", 0.0, 0.3333, 0.126], ["Si", 0.1667, 0.6667, 0.1679], ["Si", 0.3333, 0.0, 0.1679], ["Si", 0.1667, 0.1667, 0.1679], ["Si", 0.3333, 0.5, 0.1679], ["Si", 0.5, 0.8333, 0.1679], ["Si", 0.5, 0.3333, 0.1679], ["Si", 0.6667, 0.6667, 0.1679], ["Si", 0.8333, 0.0, 0.1679], ["Si", 0.6667, 0.1667, 0.1679], ["Si", 0.8333, 0.5, 0.1679], ["Si", 0.0, 0.8333, 0.1679], ["Si", 0.0, 0.3333, 0.1679], ["C", 1.0, 0.5, 0.1818], ["C", 0.1667, 0.8333, 0.1818], ["C", 0.0, 0.0, 0.1818], ["C", 0.1667, 0.3333, 0.1818], ["C", 0.3333, 0.6667, 0.1818], ["C", 0.3333, 0.1667, 0.1818], ["C", 0.5, 0.5, 0.1818], ["C", 0.6667, 0.8333, 0.1818], ["C", 0.5, 1.0, 0.1818], ["C", 0.6667, 0.3333, 0.1818], ["C", 0.8333, 0.6667, 0.1818], ["C", 0.8333, 0.1667, 0.1818], ["Si", 1.0, 0.5, 0.2239], ["Si", 0.1667, 0.8333, 0.2239], ["Si", 0.0, 0.0, 0.2239], ["Si", 0.1667, 0.3333, 0.2239], ["Si", 0.3333, 0.6667, 0.2239], ["Si", 0.3333, 0.1667, 0.2239], ["Si", 0.5, 0.5, 0.2239], ["Si", 0.6667, 0.8333, 0.2239], ["Si", 0.5, 1.0, 0.2239], ["Si", 0.6667, 0.3333, 0.2239], ["Si", 0.8333, 0.6667, 0.2239], ["Si", 0.8333, 0.1667, 0.2239], ["C", 0.1667, 0.6667, 0.2379], ["C", 0.3333, 0.0, 0.2379], ["C", 0.1667, 0.1667, 0.2379], ["C", 0.3333, 0.5, 0.2379], ["C", 0.5, 0.8333, 0.2379], ["C", 0.5, 0.3333, 0.2379], ["C", 0.6667, 0.6667, 0.2379], ["C", 0.8333, 0.0, 0.2379], ["C", 0.6667, 0.1667, 0.2379], ["C", 0.8333, 0.5, 0.2379], ["C", 0.0, 0.8333, 0.2379], ["C", 0.0, 0.3333, 0.2379], ["H", 0.1667, 0.6667, 0.2617], ["H", 0.3333, 0.0, 0.2617], ["H", 0.1667, 0.1667, 0.2617], ["H", 0.3333, 0.5, 0.2617], ["H", 0.5, 0.8333, 0.2617], ["H", 0.5, 0.3333, 0.2617], ["H", 0.6667, 0.6667, 0.2617], ["H", 0.8333, 0.0, 0.2617], ["H", 0.6667, 0.1667, 0.2617], ["H", 0.8333, 0.5, 0.2617], ["H", 0.0, 0.8333, 0.2617], ["H", 0.0, 0.3333, 0.2617], ["O", 0.8159, 0.9741, 0.9106], ["Al", 0.8451, 0.9726, 0.8714], ["Ti", 0.1489, 0.9144, 0.8444], ["Al", 0.8526, 0.2426, 0.8278], ["N", 0.1119, 0.1643, 0.7027], ["O", 0.2012, 0.052, 0.7453], ["O", 0.9649, 0.9059, 0.8551], ["O", 0.6645, 0.5354, 0.7577], ["O", 0.7986, 0.0292, 0.6975], ["O", 0.8464, 0.5194, 0.9145], ["Ti", 0.0139, 0.7057, 0.6686], ["Ti", 0.3545, 0.8392, 0.9365], ["Ti", 0.1981, 0.1678, 0.6646], ["O", 0.5342, 0.4017, 0.8637], ["O", 0.4522, 0.1735, 0.765], ["O", 0.6098, 0.9655, 0.7473], ["O", 0.8291, 0.1038, 0.8517], ["O", 0.0201, 0.3322, 0.6898], ["O", 0.4944, 0.5126, 0.6448], ["Al", 0.536, 0.55, 0.7351], ["O", 0.6991, 0.8357, 0.9634], ["O", 0.5168, 0.8652, 0.9225], ["O", 0.0947, 0.7284, 0.8396], ["O", 0.1868, 0.9572, 0.8065], ["O", 0.0245, 0.5123, 0.9623], ["Al", 0.7998, 0.7424, 0.8425], ["O", 0.3927, 0.1916, 0.6952], ["O", 0.8782, 0.8345, 0.7528], ["O", 0.892, 0.4301, 0.8296], ["O", 0.328, 0.671, 0.9648], ["O", 0.6335, 0.8207, 0.6468], ["Al", 0.2685, 0.0966, 0.7825], ["O", 0.5038, 0.0107, 0.6451], ["O", 0.4745, 0.4784, 0.9644], ["O", 0.5321, 0.9599, 0.86], ["Ti", 0.336, 0.3572, 0.9375], ["O", 0.352, 0.0036, 0.9194], ["N", 0.4217, 0.5109, 0.8013], ["Al", 0.855, 0.6663, 0.7699], ["O", 0.16, 0.8357, 0.6455], ["O", 0.4892, 0.3238, 0.9158], ["O", 0.4957, 0.8134, 0.6946], ["O", 0.3033, 0.7088, 0.752], ["O", 0.6973, 0.6665, 0.9143], ["O", 0.7997, 0.1303, 0.9621], ["Ti", 0.632, 0.9787, 0.6729], ["Al", 0.6291, 0.2231, 0.7816], ["Al", 0.1914, 0.3583, 0.718], ["O", 0.4885, 0.8209, 0.809], ["O", 0.1002, 0.4131, 0.746], ["Al", 0.737, 0.1188, 0.7264], ["O", 0.6971, 0.8236, 0.8527], ["O", 0.5893, 0.6116, 0.6993], ["O", 0.0275, 0.8489, 0.6999], ["O", 0.9981, 0.2798, 0.8031], ["O", 0.7749, 0.2614, 0.7547], ["O", 0.8894, 0.1018, 0.7493], ["Al", 0.6444, 0.9465, 0.8305], ["O", 0.3684, 0.3765, 0.7353], ["Ti", 0.7059, 0.4087, 0.8432], ["N", 0.013, 0.5381, 0.6484], ["Ti", 0.5093, 0.0815, 0.8803], ["Ti", 0.7499, 0.9099, 0.7637], ["O", 0.1874, 0.3271, 0.6459], ["Ti", 0.8358, 0.8371, 0.9382], ["O", 0.3027, 0.517, 0.6959], ["N", 0.0096, 0.9886, 0.9607], ["O", 0.2916, 0.4707, 0.9174], ["O", 0.1972, 0.5542, 0.8083], ["O", 0.1757, 0.3566, 0.9636], ["O", 0.2139, 0.1726, 0.9124], ["Ti", 0.2234, 0.3631, 0.8136], ["Al", 0.5888, 0.5077, 0.7949], ["O", 0.641, 0.3114, 0.964], ["Ti", 0.9973, 0.6549, 0.9345], ["Al", 0.9491, 0.2752, 0.766], ["Ti", 0.0277, 0.9762, 0.7239], ["O", 0.7657, 0.9359, 0.8005], ["O", 0.4866, 0.0063, 0.9652], ["Al", 0.9487, 0.1493, 0.6742], ["O", 0.5467, 0.7073, 0.753], ["N", 0.3279, 0.0793, 0.8631], ["Al", 0.047, 0.5891, 0.8119], ["O", 0.682, 0.1377, 0.8088], ["O", 0.6185, 0.3608, 0.8048], ["Ti", 0.3806, 0.6596, 0.791], ["N", 0.9958, 0.6155, 0.7728], ["O", 0.3159, 0.6422, 0.6464], ["N", 0.6213, 0.1263, 0.6955], ["O", 0.0163, 0.8324, 0.9172], ["Ti", 0.4816, 0.6337, 0.672], ["O", 0.7832, 0.5913, 0.863], ["O", 0.3445, 0.1569, 0.6423], ["Ti", 0.3441, 0.2518, 0.8755], ["Al", 0.3676, 0.2085, 0.7322], ["Ti", 0.5199, 0.1747, 0.6691], ["Al", 0.5082, 0.1723, 0.9416], ["Ti", 0.161, 0.0051, 0.936], ["O", 0.2368, 0.3021, 0.8505], ["Al", 0.6933, 0.0262, 0.9315], ["O", 0.8585, 0.6798, 0.6468], ["O", 0.6506, 0.3229, 0.6458], ["O", 0.7671, 0.6588, 0.8066], ["Ti", 0.1349, 0.5162, 0.6753], ["O", 0.2253, 0.2278, 0.7912], ["O", 0.0976, 0.6238, 0.7037], ["Al", 0.1908, 0.5226, 0.9428], ["O", 0.1736, 0.8391, 0.9634], ["O", 0.6675, 0.2538, 0.8632], ["N", 0.0198, 0.0406, 0.6489], ["O", 0.8584, 0.6799, 0.9629], ["Al", 0.4693, 0.8001, 0.7332], ["O", 0.3338, 0.1618, 0.9633], ["O", 0.1761, 0.6664, 0.9207], ["Al", 0.1128, 0.5986, 0.7442], ["O", 0.8174, 0.1414, 0.6466], ["O", 0.6276, 0.1406, 0.9158], ["Ti", 0.6731, 0.5049, 0.9007]]}, "definitions": "The barrier for holes is the channel's valence edge less the insulator's, and that for electrons is the insulator's conduction edge less the channel's. By our own rule, the glass's valence edge passes over one filled level for every 20 anions, which in oxides usually puts it 0.2 to 0.7 eV under the highest, and with nitrogen can put it further. Its conduction edge passes over up to as many empty levels that are spread over fewer than ten atoms.", "run_times": ["r²SCAN and HSE06 on the channel's crystal (8 atoms): 8 s on 16 vCPUs (Intel Xeon).", "melt, quench and vibrations of the glass with PET-MAD, 6 runs (112 atoms): 2,227 to 2,305 s each on 4 vCPUs (AMD EPYC).", "r²SCAN relaxation of the glass in the DFT code, 6 runs (112 atoms): 220 to 938 s each on 16 vCPUs (AMD EPYC).", "levels of the glass in the DFT code, once with HSE06 and twice with dielectric-dependent PBE0, 6 runs (112 atoms): 280 to 652 s each on 16 vCPUs (AMD EPYC).", "melt and quench of the insulator on the channel with PET-MAD, 10 runs (286 atoms): 1,149 to 1,567 s each on 16 vCPUs (AMD EPYC).", "r²SCAN relaxation of the stack in the DFT code, 10 runs (382 atoms): 192 to 614 s each on 16 vCPUs (Intel Xeon)."]}